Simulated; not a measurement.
{"formula": "CrRuIrAl", "space_group": "F-43m", "property": "altermagnetism and spin splitting", "method": {"name": "r²SCAN", "program": "dft", "known_error": "Its classing of a given order agreed with a second analysis for all 137 antiferromagnets in our tests, so it is as sure as the calculated order and structure."}, "notes": ["The values leave out spin–orbit coupling.", "The remaining notes are on the crystal's structure and ground state.", "In an intermetallic compound, boride, carbide or silicide of a transition metal, the gap in r²SCAN can be too wide as well as too narrow.", "r²SCAN can choose the wrong magnetic order, or give one to a crystal that really has none."], "structure": {"cell": {"a": 5.977}, "sites": [["Cr", "4a", 0, 0, 0], ["Ru", "4c", 0.25, 0.25, 0.25], ["Ir", "4d", 0.75, 0.75, 0.75], ["Al", "4b", 0.5, 0.5, 0.5]], "relaxed_in": "r²SCAN", "starting_structure": "a calculated one from the Alexandria database"}, "values": {"is_altermagnet": false, "largest_spin_moment_within_a_sphere_μB": 2.3}, "ground_state": {"method": "r²SCAN", "program": "dft", "energy_above_hull_meV_per_atom": 0, "magnetic_order": "antiferromagnetic"}, "notes_on_the_results": {"notes": ["In the calculated order, spins are opposed in 2/3 of the Cr–Cr pairs at 4.23 Å and in 1/3 at 5.98 Å. The real crystal's pattern can be another.", "It isn't an altermagnet, since a translation takes one spin's atoms to the other's, which makes the two spins' bands the same at every k-point. None of the orders that were searched is one."]}}